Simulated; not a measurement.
{"film": "amorphous In–Si oxide (In:Si = 5:1)", "defect": "one H in an oxygen vacancy", "method": "Plane-wave PAW DFT in our DFT code, at the one k-point (¼, ¼, ¼) and at the film's own fixed lattice. r²SCAN found the structures, with the middle of a smooth cutoff at 330 eV in the searches and then at 540 eV. HSE06, DD-PBE0 and HISS are single points at those structures, at 510 eV. DD-PBE0 has 1/ε∞ = 0.274 of exact exchange, by the film's calculated ε∞, and HISS is a double range-separated hybrid. An even number of electrons was relaxed without spin, and then tested for a lower magnetic state in r²SCAN, but in the hybrids only at saddles with a narrow gap. \"HSE06, relaxed\" is no single point, but has each structure converged again in HSE06. At each charge DFT relaxed starting structures about the site, and for a full shell that stayed there a learned potential proposed more. The lowest form at the site was taken, which needn't be the lowest in the cell. Where hops were searched, it then settled, step by step, into any lower minimum that it reaches with its electrons kept, either over less than 0.2 eV or, if that minimum is no hop away, by a way no higher than its lowest hop. Values are for the settled form unless they say otherwise. Only forms with the H on metal were searched, and a hydroxyl beside trapped electrons may lie lower, as one did by 1.1 eV in r²SCAN in a cell of amorphous SnO₂. Further electrons count as the defect's if a metal within 4.2 Å of the H has a good share of them, so their trap may be a new bond beside it. Some starts at −1 moved metals, an O or the H by 1 to 3 Å to make room for one, and how fast such a form arises is unknown. The learned potential followed up only the first round of those starts, and only where that gave a new or lower form. A formation energy has the Fermi level at the conduction edge, counts O from ½O₂ and H from ½H₂ at rest, and has Kumagai and Oba's correction for a charge's images. A level (q/q′) is the Fermi level at which those charges tie. Levels are counted from the same method's conduction edge in the perfect cell, with its atoms at rest, so a negative one is in the gap and a positive one in the band. A hop moves an O or H by over 1.5 Å to another site, or changes what an H is bonded to. It keeps any trapped electrons at every minimum and saddle on its way, and in r²SCAN has a barrier back of at least 0.15 eV. Its barrier is r²SCAN's highest saddle over the start, with no zero-point energy or correction for images. Where it has several, those within 0.1 eV of that one were tested too, and some lower ones, as where its prefactor is large. Its rate adds the waiting time over any of them that lengthens the wait by a quarter or more in some method. An untested one may still be the slowest. A rate is along that one way, and counts no time in any minimum but the start. A hop's end may fall further. A single hop may be undone, so these aren't the activation energies of diffusion. Rates are from harmonic transition-state theory with quantum modes and no thermal expansion, times Skodje and Truhlar's tunnelling factor for a parabolic barrier. A prefactor is one saddle's rate divided by exp(−barrier/kT), so it includes the zero-point energy, which the barrier leaves out. Every method's rate has r²SCAN's prefactor, in which any other mode within 15 cm⁻¹ of zero counts as 15. A site that has no such form, as one that traps nothing, has no value. A hop is a site's lowest of its sort in r²SCAN, even where the defect would sooner ionise. A site has no value where none of that sort was converged, and may have none where its search suggests a lower one, so those that have one needn't be typical. Nor has it one in a method in which the hop is shallow, with a filled level at its start or a counted saddle over the conduction edge or within 0.3 eV of it. Two sites of a cell that give the same values, as where they lead to one form, count once. Each quantity is over the sites that have it in all the methods shown, and a method that lacks over a fifth of its sites isn't shown. Sites are grouped by the metals about the vacant site, the hydroxyl's O or the hydride, and for a level about the O that was taken out.", "film's_making": "The film is modelled by 6 cubic and periodic cells of 155 atoms, with no surface and no hydrogen of their own. They're fully oxidised (In at +3, Si at +4), so no cation dopes them, and they have no carriers. A learned potential cooled each from a melt, at 30 K/ps from 1,900 to 700 K, at no pressure. Its cations began mixed at random, and cells so small can't show whether they would separate. r²SCAN relaxed the cells to zero pressure, though a cube keeps a shear stress, mostly of 1 to 2 GPa, and aged them: it put a vacancy (neutral, and +2) or a proton at each O, or a hydride beside each metal atom, relaxed, undid that and relaxed again, and kept forms that were over 0.04 eV lower with no O–O or metal–metal bond. A wider search can still find lower ones. A sputtered or ALD film isn't made so, and its structure may differ.", "known_errors": {"levels": "A random sample of defects was repeated, across some tens of amorphous oxides of In or Sn with various other cations. At the same structures, 34 r²SCAN levels differed in VASP by 0.03 eV, and 70 formation energies by 0.05 (root mean squares; 2 and 4% of the gap). From each method's conduction edge, 136 levels lay on average 0.53 eV higher in r²SCAN than in the RPA with G₀W₀'s edge, and 0.38 higher in HSE06 (20 and 14% of G₀W₀'s gap). DD-PBE0's and HISS's differed from the RPA's by 2 and 4% of it (root mean squares), though their gaps are 19 and 23% wider. None of those was a one-electron level, or that of a hydroxyl's own search. The following tests are of the same methods in amorphous In–Ga–Zn oxides, and not in this film. At 34 sites r²SCAN's search was repeated with twice the effort and another seed. Of their 60 forms, 49 kept their energy within 0.05 eV. Seven came out lower, by up to 0.4 eV (about 30% of r²SCAN's gap), and four higher, by up to 0.75. Forms in five compositions were relaxed again in cells eight times as large, in r²SCAN at the lower cutoff and with no new search. Some bare vacancies then gave their electrons to the band, and fell by 0.4 to 1.5 eV (30% of r²SCAN's gap or more), so the small cell can hold forms that a film wouldn't. They were all three neutral ones whose filled level lay within 0.3 eV of the conduction edge, three of 13 from there to 0.7, and seven of nine at +1 within 0.6, but none of 13 deeper forms. With electrons kept at the defect, 39 levels moved by 0.05 eV (root mean square; 4% of that gap), and 81 formation energies by 0.06, but 20 others, in which more than five atoms move over 0.5 Å, by 0.18 (15%). Those tests were made before starts that rearrange the film were added at −1. With about twice the starts, that form's energy then stayed within 0.05 eV at 11 of 16 sites, fell at two, by up to 0.7 eV (about half of r²SCAN's gap), and rose at three, by up to 0.5. In cells eight times as large, 20 forms with two electrons trapped beside one H were relaxed again too. Five of the nine whose filled level lay over r²SCAN's conduction edge or within 0.3 eV of it gave them to the band, but none of 11 deeper ones. With their electrons kept, their levels moved by 0.05 eV (root mean square; 3% of r²SCAN's gap).", "hops": "A random sample of defects was repeated, across some tens of amorphous oxides of In or Sn with various other cations. At the same structures, 55 r²SCAN barriers differed in VASP by 0.04 eV (root mean square; 5% of their mean). Against the RPA at the same structures, 227 barriers differed by 14% of their mean in r²SCAN, 8% in HSE06, 7% in DD-PBE0 and 18% in HISS (root mean squares). On average r²SCAN's were 7% lower, and HISS's 7% higher. The following tests are of the same methods in amorphous In–Ga–Zn oxides, and not in this film. At 34 sites r²SCAN's search was repeated with twice the effort and another seed. Of their 50 lowest barriers, 37 stayed within 0.05 eV. The rest moved by a median of 24%, and three several-fold, mostly as the defect began in another form. At the full cutoff and with opposite finite differences, 12 hops' r²SCAN prefactors moved by 0.08 of a decade (root mean square; 20%), but the harmonic approximation itself wasn't tested. Converged again in cells eight times as large, in r²SCAN at the lower cutoff, 61 barriers moved by 0.10 eV (root mean square; 12% of their mean), and most where the defect rearranges the film widely. Nine more had saddles whose filled level lay over r²SCAN's conduction edge or within 0.3 eV of it, and at least four of those ionised. Even with their electrons kept at the defect, the nine fell by 25% on average (17% in HSE06 at those structures), and two by over 75%."}, "lab_check": {"levels": "Nothing that this method gives for defects in this film has been checked against measurements. Against six measured amorphous oxides with Sn or Mg, HSE06's gaps were on average 31% too narrow, and HISS's and DD-PBE0's 12 and 15% off (root mean squares). What follows is of the same method in oxides of In, Ga and Zn alone. We found no measured thermodynamic level or formation energy of this defect in an amorphous film, so those and their trends with composition are unchecked. In crystalline ZnO, r²SCAN makes H on an O site a shallow donor, as is observed. Five of hydrogen's harmonic wavenumbers in crystalline ZnO and In₂O₃ were 5.3% from measured ones in r²SCAN (root mean square, with the stretches' anharmonicity taken out), which just misses our bar of 5%. This defect's two were 8% low and 5% high. HSE06's gap of amorphous InGaZnO₄ is 21% under measured ones, and DD-PBE0's and HISS's are 8 to 9% over.", "hops": "Nothing that this method gives for defects in this film has been checked against measurements. Against six measured amorphous oxides with Sn or Mg, HSE06's gaps were on average 31% too narrow, and HISS's and DD-PBE0's 12 and 15% off (root mean squares). What follows is of the same method in oxides of In, Ga and Zn alone. We found no measured barrier or rate that is known to be this defect's, so these values are unchecked. Models of films' anneals and transistors' drift that were built on like calculations have missed their tests against measurements."}, "density_g/cm³": 6.14, "sites": "12 in 6 cells, each chosen at random, apart from its cell's others", "mean_gap_eV": {"r²SCAN": 1.38, "HSE06": 2.38, "DD-PBE0": 3.31, "HISS": 3.33, "HSE06, relaxed": 2.46}, "sites_that_trap_no_further_electrons_in_r²SCAN,_which_alone_searched_them": 0, "other_sites_by_their_stable_charge_at_the_conduction_edge,_before_any_hop": {"r²SCAN": {"+1": 12}, "HSE06": {"+1": 12}, "DD-PBE0": {"+1": 12}, "HISS": {"+1": 12}, "HSE06, relaxed": {"+1": 12}}, "sites_whose_lowest_way_out_found_in_r²SCAN_is_to_ionise,_by_charge": {"+1": 2}, "the level (+1/−1) from the conduction edge, in eV": {"sites": 12, "mean": {"r²SCAN": 1.1, "HSE06": 0.94, "DD-PBE0": 0.56, "HISS": 0.68, "HSE06, relaxed": 0.89}, "standard_deviation": {"r²SCAN": 0.34, "HSE06": 0.34, "DD-PBE0": 0.34, "HISS": 0.35, "HSE06, relaxed": 0.34}, "least": {"r²SCAN": 0.68, "HSE06": 0.47, "DD-PBE0": 0.09, "HISS": 0.11, "HSE06, relaxed": 0.45}, "most": {"r²SCAN": 1.82, "HSE06": 1.59, "DD-PBE0": 1.2, "HISS": 1.25, "HSE06, relaxed": 1.55}, "HSE06's_mean_by_the_metals": {"In2Si": "1.04 at 5 sites", "In4": "0.87 at 5 sites"}, "note": "At 3 of the film's sites the form at charge −1 lies over 1 eV above another trap that its search found, and such sites raise the mean. At 10 of those 12 sites it rests on a form that is shallow in r²SCAN, with a filled level over the conduction edge or within 0.3 eV of it, and half or more of such forms ionised in a larger cell of an In–Ga–Zn oxide."}, "the level (+1/−1) from the conduction edge once each charge has made the most downhill of its lowest few hops, if any, in eV": {"sites": 12, "mean": {"r²SCAN": 1.25, "HSE06": 1.12, "DD-PBE0": 0.73, "HISS": 0.8, "HSE06, relaxed": 1.07}, "standard_deviation": {"r²SCAN": 0.34, "HSE06": 0.33, "DD-PBE0": 0.32, "HISS": 0.28, "HSE06, relaxed": 0.33}, "least": {"r²SCAN": 0.9, "HSE06": 0.81, "DD-PBE0": 0.42, "HISS": 0.4, "HSE06, relaxed": 0.76}, "most": {"r²SCAN": 2.08, "HSE06": 1.91, "DD-PBE0": 1.49, "HISS": 1.44, "HSE06, relaxed": 1.86}, "HSE06's_mean_by_the_metals": {"In2Si": "1.07 at 5 sites", "In4": "1.12 at 5 sites"}, "note": "At 3 of the film's sites the form at charge −1 lies over 1 eV above another trap that its search found, and such sites raise the mean. At 10 of those 12 sites it rests on a form that is shallow in r²SCAN, with a filled level over the conduction edge or within 0.3 eV of it, and half or more of such forms ionised in a larger cell of an In–Ga–Zn oxide."}, "the formation energy at charge +1, in eV": {"sites": 12, "mean": {"r²SCAN": 2.98, "HSE06": 2.93, "DD-PBE0": 3.34, "HISS": 3.54, "HSE06, relaxed": 2.97}, "standard_deviation": {"r²SCAN": 0.4, "HSE06": 0.42, "DD-PBE0": 0.42, "HISS": 0.47, "HSE06, relaxed": 0.41}, "least": {"r²SCAN": 2.36, "HSE06": 2.18, "DD-PBE0": 2.56, "HISS": 2.61, "HSE06, relaxed": 2.24}, "most": {"r²SCAN": 3.54, "HSE06": 3.57, "DD-PBE0": 4.0, "HISS": 4.26, "HSE06, relaxed": 3.61}, "HSE06's_mean_by_the_metals": {"In2Si": "3.24 at 5 sites", "In3": "2.49 at 3 sites", "In4": "2.86 at 4 sites"}}, "the formation energy at charge −1, in eV": {"sites": 12, "mean": {"r²SCAN": 5.17, "HSE06": 4.81, "DD-PBE0": 4.47, "HISS": 4.89, "HSE06, relaxed": 4.75}, "standard_deviation": {"r²SCAN": 0.71, "HSE06": 0.73, "DD-PBE0": 0.73, "HISS": 0.76, "HSE06, relaxed": 0.72}, "least": {"r²SCAN": 4.22, "HSE06": 3.87, "DD-PBE0": 3.53, "HISS": 3.93, "HSE06, relaxed": 3.78}, "most": {"r²SCAN": 6.51, "HSE06": 6.19, "DD-PBE0": 5.86, "HISS": 6.3, "HSE06, relaxed": 6.1}, "HSE06's_mean_by_the_metals": {"In2Si": "5.32 at 5 sites", "In4": "4.47 at 5 sites"}, "note": "At 3 of the film's sites the form at charge −1 lies over 1 eV above another trap that its search found, and such sites raise the mean. At 10 of those 12 sites it rests on a form that is shallow in r²SCAN, with a filled level over the conduction edge or within 0.3 eV of it, and half or more of such forms ionised in a larger cell of an In–Ga–Zn oxide."}, "the trapped electrons' Kohn–Sham level, where it's the highest filled one, at charge −1, from the conduction edge, in eV": {"sites": 12, "mean": {"r²SCAN": -0.08, "HSE06": -0.57, "DD-PBE0": -1.38, "HISS": -1.03, "HSE06, relaxed": -0.75}, "standard_deviation": {"r²SCAN": 0.22, "HSE06": 0.26, "DD-PBE0": 0.27, "HISS": 0.31, "HSE06, relaxed": 0.22}, "least": {"r²SCAN": -0.46, "HSE06": -1.05, "DD-PBE0": -1.89, "HISS": -1.63, "HSE06, relaxed": -1.14}, "most": {"r²SCAN": 0.31, "HSE06": -0.16, "DD-PBE0": -0.97, "HISS": -0.63, "HSE06, relaxed": -0.46}, "HSE06's_mean_by_the_metals": {"In2Si": "-0.61 at 5 sites", "In4": "-0.57 at 5 sites"}, "note": "It leaves out any site whose level is buried in the valence band in one of these methods, and so may be too shallow. At 10 of those 12 sites it rests on a form that is shallow in r²SCAN, with a filled level over the conduction edge or within 0.3 eV of it, and half or more of such forms ionised in a larger cell of an In–Ga–Zn oxide."}, "the energy of filling the same site's vacancy from H₂, from charge 0 to +1, for each H and with electrons at the conduction edge, in eV": {"sites": 12, "mean": {"r²SCAN": -0.83, "HSE06": -0.66, "DD-PBE0": -0.33, "HISS": -0.57, "HSE06, relaxed": -0.61}, "standard_deviation": {"r²SCAN": 0.52, "HSE06": 0.54, "DD-PBE0": 0.54, "HISS": 0.57, "HSE06, relaxed": 0.54}, "least": {"r²SCAN": -1.72, "HSE06": -1.46, "DD-PBE0": -1.1, "HISS": -1.34, "HSE06, relaxed": -1.42}, "most": {"r²SCAN": -0.08, "HSE06": 0.13, "DD-PBE0": 0.48, "HISS": 0.29, "HSE06, relaxed": 0.18}, "HSE06's_mean_by_the_metals": {"In2Si": "-1.21 at 5 sites", "In4": "-0.23 at 5 sites"}}, "the energy of filling the same site's vacancy from H₂, from charge +2 to +1, for each H and with electrons at the conduction edge, in eV": {"sites": 9, "mean": {"r²SCAN": 0.04, "HSE06": -0.09, "DD-PBE0": -0.51, "HISS": -0.54, "HSE06, relaxed": -0.14}, "standard_deviation": {"r²SCAN": 0.6, "HSE06": 0.58, "DD-PBE0": 0.58, "HISS": 0.62, "HSE06, relaxed": 0.6}, "least": {"r²SCAN": -0.7, "HSE06": -0.79, "DD-PBE0": -1.23, "HISS": -1.4, "HSE06, relaxed": -0.82}, "most": {"r²SCAN": 0.93, "HSE06": 0.79, "DD-PBE0": 0.39, "HISS": 0.45, "HSE06, relaxed": 0.79}, "HSE06's_mean_by_the_metals": {"In2Si": "0.12 at 5 sites", "In4": "-0.36 at 4 sites"}}, "the barrier of the lowest hop found at charge +1 (from H on metal to a hydroxyl), in eV": {"sites": 11, "mean": {"r²SCAN": 1.15, "HSE06": 1.19, "DD-PBE0": 1.23, "HISS": 1.41, "HSE06, relaxed": 1.19}, "standard_deviation": {"r²SCAN": 0.47, "HSE06": 0.5, "DD-PBE0": 0.51, "HISS": 0.58, "HSE06, relaxed": 0.49}, "least": {"r²SCAN": 0.52, "HSE06": 0.52, "DD-PBE0": 0.52, "HISS": 0.54, "HSE06, relaxed": 0.54}, "most": {"r²SCAN": 1.99, "HSE06": 2.01, "DD-PBE0": 2.07, "HISS": 2.42, "HSE06, relaxed": 2.0}, "HSE06's_mean_by_the_metals": {"In2Si": "1.57 at 4 sites", "In3": "1.28 at 3 sites", "In4": "0.75 at 4 sites"}, "note": "In r²SCAN the defect would probably ionise first at 2 of them."}, "log10 of the rate per second of the lowest hop found at charge +1 (from H on metal to a hydroxyl), at 100 °C": {"sites": 11, "mean": {"r²SCAN": -1.4, "HSE06": -1.9, "DD-PBE0": -2.4, "HISS": -4.8, "HSE06, relaxed": -1.8}, "standard_deviation": {"r²SCAN": 5.9, "HSE06": 6.2, "DD-PBE0": 6.4, "HISS": 7.3, "HSE06, relaxed": 6.1}}, "log10 of the rate per second of the lowest hop found at charge +1 (from H on metal to a hydroxyl), at 250 °C": {"sites": 11, "mean": {"r²SCAN": 2.7, "HSE06": 2.4, "DD-PBE0": 2.0, "HISS": 0.3, "HSE06, relaxed": 2.4}, "standard_deviation": {"r²SCAN": 4.2, "HSE06": 4.4, "DD-PBE0": 4.5, "HISS": 5.1, "HSE06, relaxed": 4.3}}, "log10 of the rate per second of the lowest hop found at charge +1 (from H on metal to a hydroxyl), at 400 °C": {"sites": 11, "mean": {"r²SCAN": 5.1, "HSE06": 4.8, "DD-PBE0": 4.5, "HISS": 3.2, "HSE06, relaxed": 4.8}, "standard_deviation": {"r²SCAN": 3.2, "HSE06": 3.4, "DD-PBE0": 3.4, "HISS": 4.0, "HSE06, relaxed": 3.3}}, "the barrier of the lowest hop found at charge +1 (H moves among the metals), in eV": {"sites": 8, "mean": {"r²SCAN": 1.34, "HSE06": 1.36, "DD-PBE0": 1.37, "HISS": 1.46, "HSE06, relaxed": 1.36}, "standard_deviation": {"r²SCAN": 0.51, "HSE06": 0.52, "DD-PBE0": 0.53, "HISS": 0.57, "HSE06, relaxed": 0.53}, "least": {"r²SCAN": 0.35, "HSE06": 0.35, "DD-PBE0": 0.35, "HISS": 0.36, "HSE06, relaxed": 0.34}, "most": {"r²SCAN": 2.18, "HSE06": 2.16, "DD-PBE0": 2.18, "HISS": 2.29, "HSE06, relaxed": 2.16}, "note": "In r²SCAN the defect would probably ionise first at 2 of them."}, "log10 of the rate per second of the lowest hop found at charge +1 (H moves among the metals), at 100 °C": {"sites": 8, "mean": {"r²SCAN": -4.7, "HSE06": -4.9, "DD-PBE0": -5.1, "HISS": -6.2, "HSE06, relaxed": -4.9}, "standard_deviation": {"r²SCAN": 6.9, "HSE06": 6.9, "DD-PBE0": 7.0, "HISS": 7.5, "HSE06, relaxed": 7.1}}, "log10 of the rate per second of the lowest hop found at charge +1 (H moves among the metals), at 250 °C": {"sites": 8, "mean": {"r²SCAN": 0.4, "HSE06": 0.3, "DD-PBE0": 0.1, "HISS": -0.6, "HSE06, relaxed": 0.3}, "standard_deviation": {"r²SCAN": 4.9, "HSE06": 4.9, "DD-PBE0": 5.0, "HISS": 5.3, "HSE06, relaxed": 5.0}}, "log10 of the rate per second of the lowest hop found at charge +1 (H moves among the metals), at 400 °C": {"sites": 8, "mean": {"r²SCAN": 3.3, "HSE06": 3.2, "DD-PBE0": 3.1, "HISS": 2.5, "HSE06, relaxed": 3.2}, "standard_deviation": {"r²SCAN": 3.9, "HSE06": 3.8, "DD-PBE0": 3.9, "HISS": 4.1, "HSE06, relaxed": 3.9}}}